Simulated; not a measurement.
{"formula": "Gd2GeO5", "space_group": "P2_1/c", "property": "Bader charges", "method": {"name": "r²SCAN, with Bader's analysis of the density", "program": "our DFT code", "known_error": "In our tests on over 100 crystals, our DFT code's and VASP's mean charges of an element differed by 0.01 e in the median, and by about 0.3 e at most, in perchlorates, where our DFT code's match a calculation with all the electrons."}, "notes": ["Sites are numbered by element in the order of the structure's list, and are given only where an element's atoms differ by 0.05 e or more.", "A Bader charge is not an oxidation state: in a salt it's usually smaller, and in an alloy it also counts how the atoms share the space.", "Our own script averages the atoms' charges, and gives any maximum of the density on a bond between two like atoms of a non-metal or metalloid to those atoms.", "The remaining notes are on the crystal's structure and ground state.", "The gap in r²SCAN is typically 20 to 30% too narrow, by our tests.", "r²SCAN can choose the wrong magnetic order, or give one to a crystal that really has none."], "caution": "The crystal's structure or ground state is in some doubt; see the notes after the results.", "structure": {"cell": {"a": 9.333, "b": 7.087, "c": 6.841, "beta": 104.98}, "sites": [["Gd", "4e", 0.0256, 0.127, 0.2313], ["Gd", "4e", 0.3671, 0.1356, 0.0446], ["Ge", "4e", 0.3018, 0.5911, 0.0232], ["O", "4e", 0.1099, 0.635, 0.9928], ["O", "4e", 0.1105, 0.1171, 0.9332], ["O", "4e", 0.2848, 0.0816, 0.3275], ["O", "4e", 0.3908, 0.7034, 0.494], ["O", "4e", 0.39, 0.0599, 0.7194]], "relaxed_in": "r²SCAN", "starting_structure": "a calculated one from the Materials Project"}, "values": {"mean_charges_e": {"Gd": 2.2, "Ge": 2.43, "O": -1.36}, "charges_of_unlike_sites_e": {"Gd1": 2.17, "Gd2": 2.22, "O1": -1.38, "O2": -1.39, "O3": -1.37, "O4": -1.34, "O5": -1.34}, "mean_basin_volumes_Å3": {"Gd": 14.5, "Ge": 8.1, "O": 14.5}}, "ground_state": {"method": "r²SCAN", "program": "our DFT code", "energy_above_hull_meV_per_atom": 0, "magnetic_order": "antiferromagnetic", "kind_of_order_is_decided_in_this_method": false}, "notes_on_the_results": {"notes": ["The remaining notes are on the crystal's structure and ground state.", "The magnetic order is undecided, since the lowest states are too close to rank with confidence."]}, "run_times": {"this_property": ["Our DFT code, r²SCAN single point with Bader charges (32 atoms, 90 k-points, spin-polarised): 2.4 min on 16 vCPUs (AMD EPYC)."]}}